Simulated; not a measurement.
{"film": "W", "face": "W(110)", "precursor": "WOF4", "co_reactants": ["chd"], "abbreviations": {"chd": "1,3-cyclohexadiene, C6H8", "C6H6": "benzene, C6H6"}, "about": "A calculated cycle of thermal atomic layer deposition (ALD), in growth on one face of the film itself, so it says nothing of nucleation on another material. Its values are calculated, and use a measurement only where they say so. The precursor and the process may never have been tried, and volatility wasn't calculated. * marks an adsorbed species, (g) a gas and (s) a solid. Formulas show which atoms are joined, and no multiple bonds.", "caveat": "In rev-vdW-DF2's tests of this slab with Cl, CO and an adatom, a finer k-mesh than the energies' moved an energy of adsorption by up to 0.04 eV (2.1%), a wider cell (where the site was the same) by 0.010 eV (0.5%), and more held layers by 0.02 eV (0.8%), where the percentages are of those energies' mean size.", "series": ["Thermal ALD on W(110) with chd, in which the metal's precursor changes", "Thermal ALD on W(110) from WOF4, in which the co-reactant changes", "Thermal ALD from WOF4 and chd, in which the film or its face changes"], "conditions": "WOF4 at 10 Pa for 2 s, then chd at 100 Pa for 10 s, each followed by 5 s in vacuum.", "method": {"slab": "The slab was cut from the crystal at rev-vdW-DF2's lattice (a = 3.172 Å), and is 6.7 Å thick, with its lowest 50% of atoms held.", "dft": "Plane-wave PAW DFT in our DFT code. Each adsorbed fragment and each step was calculated alone on a slab about 11 to 14 Å wide. Learned potentials proposed poses and paths, and rev-vdW-DF2 gave the structures and the adsorbates' harmonic vibrations. r²SCAN+rVV10, optB88-vdW and RPBE are single points on those. optB88-vdW is close kin to rev-vdW-DF2, so their agreement shows little. RPBE has no dispersion, and can leave a molecule unbound on those structures, which acts as a false barrier to its landing, so its kinetics means little for bulky precursors.", "network": "The steps were listed by rule: the loss of each ligand, the scissions of small fragments, chosen transfers of H and of ligands, and the ways to volatile products. A step outside that list may be faster. A metal complex or silane that any of our cycles doses is taken only in the pose in which it lands, even where a step makes it on the face. Some have a form that is lower by 0.2 to about 2 eV, so such a step can be far too slow. A larger ligand breaks down only by the one or two routes that a rough search with the learned potential PET-MAD found easiest, and takes H in one order. That choice matters: for one Ru precursor, adding other cycles' carbon fragments cut the growth 7 to 600 times, and the precursor's own deposition thousands of times.", "rates": "Harmonic transition-state theory, on the adsorbates' own modes less a saddle's lowest, with those under 50 cm⁻¹ raised to that, and ideal gases with their full entropy. There's no tunnelling, and equivalent paths count once. Diffusion and a molecule's landing in its adsorbed state are assumed to have no barrier. An atom joins or leaves a solid, with no barrier, as a bare adatom. On a flat face a lone one usually lies well above the solid, so the last ligand may leave more easily at a real step or island. A metal atom can also do so with one of the face's O, as at a kink, and in a further run with one halogen. Either can give etching, which may or may not be real. Where DFT's layers of a compound film's own elements, or of Al or Zn, gather into islands, atoms also pass straight between those and the solids, which can speed etching as well as growth, though a step's values are a lone adatom's. Other atoms first have to leave theirs.", "simulation": "Our own mean-field rate equations, with 15 sites a nm² and nothing fitted to measurements, ran from the clean face for up to 100 cycles. Residues can go on building up for thousands, so even a growth that isn't marked as still changing may later fall, or stop. By-products never return, one with a metal, Si or B but no C or H leaves no faster than its vapour pressure in that functional allows (where it isn't also a reactant, and the calculated solids and 100 Pa of O2 can make it up; RPBE's is often many powers of ten above the others', and can give false etching), and the face keeps its structure. In a cycle, residues stay on top and block the face, and a solid that their chemical potentials favour is only noted. The precursor was also run by itself, on the steps that all its cycles on this face share, and once more with its metal's carbides, nitrides, oxides and phosphides free to grow and one atomic layer of the film within reach. Any carbon of its own can also become graphite, with no barrier, in a third such run, and in no other. In those three its own O, and its N except on a nitride, are crowded as its other fragments are. No other solid has a surface of its own, so the model can miss the growth of an oxide that ends a real window. The cycles ended sooner only where they repeated exactly, or were very slow to integrate. Any others are marked as still changing if their deposit varied by over 5% plus 0.005 atoms a nm² in the last 30, unless they swing. A swing's mean can depend on the time steps. Bare foreign adatoms that are under 1e-20 a site name no solid, unless the face also holds islands of them, or bare carbon chains.", "crowding": "A fragment's binding weakens as in DFT's layers of it, or of one with the same two or more atoms other than H, and steeply beyond the densest, which a small cell can make too sharp for a large ligand. Any other, and NH3, is raised by the layer's spreading pressure times its van der Waals footprint, and if it's volatile by at most its binding. Any attraction in DFT's layers is left out, unless single atoms gather into islands. A gas with a calculated vapour pressure counts as volatile above 1e-4 Pa, a sharp switch that can itself start or stop the growth. Only this cycle's own layers lend their curves, so another cycle on this face may crowd the same fragment differently. A molecule that may lie on top of the layer takes almost no room, so one that evaporates slowly can pile up past a layer. A metal complex's saddle is raised as its reactants are, and any other by the mean of its two sides. There are no hydrogen bonds between unlike species, so NH3 and H2O are hindered too much. In 5678 of our rev-vdW-DF2 calculations of a fragment or a saddle in a layer of another, made after this rule was chosen, the mean rise was 0.52 eV, and 0.80 eV by this rule, whose mean error was 0.50 eV (77% of the rises' mean size). 40% of those layers were of O, CO, Cl or F, and 75% on pure metals. A full layer can jam, since a step's products need their whole size in it, which can give a false lack of growth. Growth can be very sensitive to those sizes: making one residue 7% smaller cut one cycle's a hundredfold, and giving fragments that differ only in H their own sizes, in place of one, moved some onsets by over 200 K, in several functionals alike. The model also assumes that H crowds only H, that bare metal atoms crowd only each other, that a co-reactant's own O, N, halogen, Si, B, Al or Zn species crowd only each other (but for O beside a halide or oxide precursor), and that all the rest crowd each other. In DFT's layers those groups do crowd each other. The assumption stands in for a real layer's defects and for reactions on top of it, so the groups' amounts can add up to more than a real face holds. One further run has a single group. Where a layer was calculated in two cells, and its lone fragment binds more strongly in the wider one than in the narrower, that gain is left out, as is any smaller repulsion."}, "checks_against_measurements": ["This model missed our pass mark against published processes (70% of each outcome right, and temperatures within 50 K, better than guessing their median and 75% in order). So did an earlier version, whose cases guided its changes. It ran at its own doses, on flat faces, and is fitted to no case, but wasn't built blind to any. Growth counted, self-limited or not, at any temperature that the paper tried, unless one foreign solid stayed favoured. The figures are rev-vdW-DF2's. Its new cases are too few for a pass. Of 6 processes that grew the metal, it grew it in 3, but all of those are just old cases with one more dose. In 6 that grew an oxide or a nitride, it grew no metal, but nothing else either. For 7 precursors, its temperatures of decomposition were a mean 219 K from the published ones (42% of the absolute temperature; +162 K with its sign), or 120 K (23%; +40 K) if their carbon can become graphite, against 85 K for guessing their median. Many of the published ones are only upper bounds, and one is disputed. On the old cases, which are no test of the changes, it grew the metal in 19 of the 24 that did (RPBE in 4, and rev-vdW-DF2 in 2 if every adsorbate crowds every other), and wrongly in 3 of the 11 that didn't. It was off by 78 K (16%; +58 K) in 18 lowest reported temperatures of growth, against 47 K for guessing, and by 267 K (50%; +255 K) in 8 of decomposition, or 126 K (24%; +37 K) with graphite, against 86 K. Temperatures outside 50 to 650 °C count as those ends, and without graphite 9 of the 15 precursors didn't decompose below 650 °C. Most of the processes that grew the metal burn the ligands of Ru, Rh or Ir, and none confirms the model's growth from a chloride, or of a silicide or an aluminide.", "The model also missed our pass mark on published processes for Co, Cu, Ni, Pt, W and four nitrides, with no silicide or aluminide among them. They were listed beforehand, but the model was then changed after runs on closely related cycles, and a few weren't calculated. In rev-vdW-DF2 it grew the metal in 13 of 15 that did (7 if every adsorbate crowds every other, and 4 in RPBE), though two of those were only a Cu precursor's own decomposition. The count stayed at 13 until more of nitrogen's steps were added, which made it 14, but that came after these results had been seen, so the gain is no test. It grew the metal in just 2 of 12 more that had been set aside as poorer tests. It grew a conducting nitride in 2 of 10 that did, and only from 450 °C. Of 28 that gave an oxide, another nitride or nothing, it wrongly grew the conductor in 11 (4 with that crowding), and nothing in 14. With O₂ or O₃ as the only co-reactant, all 12 processes of Co, Cu, Ni and W really gave oxides, but it gave the metal in 7. It was off by a mean 122 K (23% of the absolute temperature; +89 K with its sign) in 11 lowest reported temperatures of growth, most of all on the nitrides, against 79 K for guessing their median. In 11 temperatures of decomposition, many only bounds and none on Cu or Ni, it was off by 264 K (51%; +264 K), or 135 K (26%; +84 K) with graphite, against 66 K. Those figures count as 650 °C the 2 that didn't grow below that, and the 7 that didn't decompose (1 with graphite).", "Against the tabulated enthalpies of 26 whole reactions of 12 precursors (halides, carbonyls and RuO₄), for each molecule of precursor, the mean absolute error was 1.57 eV (47% of the mean size) in rev-vdW-DF2, 1.59 (47%) in r²SCAN+rVV10, 1.94 (57%) in optB88-vdW and 1.76 (52%) in RPBE. Every one was too far uphill in every method, so the methods' spread doesn't show this error. VASP repeated three of them in all but RPBE, and was a further 0.05 to 0.36 eV uphill (2% to 13% of the error). In rev-vdW-DF2, 93 differences between them of over 0.3 eV (5.1 on average) were 15% off, and 95% had the right sign. So rev-vdW-DF2 missed our pass mark (0.5 eV and 15%). For 3 that burn two precursors' ligands, the mean absolute error was 5.53 eV (8.9% of the mean size) in rev-vdW-DF2, 4.46 (7.1%) in r²SCAN+rVV10, 5.67 (9.1%) in optB88-vdW and 4.88 (7.8%) in RPBE. So rev-vdW-DF2 missed our pass mark (the same).", "Against 15 barriers of small molecules on Ru, Rh, Ir and NiAl, derived from measurements (three are those of functionals that match molecular beams, one of them RPBE), the mean absolute error was 0.41 eV (46% of the mean size) in rev-vdW-DF2, 0.50 (55%) in r²SCAN+rVV10, 0.35 (39%) in optB88-vdW and 0.16 (18%) in RPBE. On average rev-vdW-DF2 put the 7 from the gas 0.56 eV (77%) too low, the 5 splittings on the surface 0.29 eV (31%) too low and the 3 recombinations 0.28 eV (22%) too high. In rev-vdW-DF2, 29 differences between them of over 0.2 eV (0.87 on average) were 58% off, and 86% had the right sign. So rev-vdW-DF2 missed our pass mark (0.2 eV and 25%, with differences under 50% off and 85% right in sign). RPBE met it. Trends between faces are barely tested. No measured case had a halogen, a precursor or a large ligand, or was on Mo or a silicide.", "Against 9 binding energies of H, O and small molecules on Ru, Rh and Ir, derived from measurements, the mean absolute error was 0.33 eV (29% of the mean size) in rev-vdW-DF2, 0.49 (43%) in r²SCAN+rVV10, 0.33 (29%) in optB88-vdW and 0.29 (25%) in RPBE. In rev-vdW-DF2, all of them were too strong. RPBE's error is mostly that of NH₃ and two alkanes, which it binds too weakly or not at all. In rev-vdW-DF2, 7 differences between them of over 0.2 eV (0.61 on average) were 25% off, and 100% had the right sign. So rev-vdW-DF2 missed our pass mark (0.2 eV and 25%, with differences under 50% off and 85% right in sign). Trends between faces are barely tested. No measured case had a halogen, a precursor or a large ligand, or was on Mo or a compound."], "this_network": {"fragments": 105, "steps": {"with a saddle": 177, "with no saddle on their lowest proposed path": 1, "with an estimated top": 3, "dropped, since a fragment of theirs falls apart by itself": 1}, "layers": 12}, "how_steps_are_given": "Each functional's list is the reaction energy and the barrier (electronic, in eV), and log10 of the rate constant per second at 200, 300 and 400 °C. All are for the bare face, and count from reactants that lie apart, so crowding changes them. A rate is the constant times each reactant's coverage, and a landing's is for one site at its dose's pressure. The bonds and the prefactor are rev-vdW-DF2's, and the prefactor goes with the electronic barrier at 300 °C. The lists of fastest steps rank only scissions, chosen transfers and desorption, and not additions or most other reverse steps, which may be faster.", "cycle": {"simulation": "rev-vdW-DF2's at 625 °C", "outcome": "self-limited growth, with solid WC favoured", "its last cycle's balance for each W atom, to two figures, without traces but with side reactions, which an endless supply of gas can make huge": "62 WOF4(g) + 8200 chd(g) → W(s) + 25 WF6(g) + 7.5 WF5(g) + 0.36 WF4(g) + 0.8 WOF3(g) + 27 WO2F2(g) + 8200 C6H6(g) + 7.3 CO(g) + 8200 H2(g) + 0.4 HF(g)", "doubt": "For its gases to leave at 625 °C, the model's crowding has to weaken their binding: WF4's by at least 1.0 eV. On a real face they may stay, or react in another way.", "route": "One closed route along that cycle's net flows, for one unit of W. Others run beside it, so its net reaction needn't be the balance.", "net": {"reaction": "3 WOF4(g) + 1/2 chd(g) → W(s) + 2 WF6(g) + 3 CO(g) + 2 H2(g)", "electronic energy, and free energy at 200, 300 and 400 °C with each gas at 1 bar, in eV": {"rev-vdW-DF2": [5.7, 2.99, 2.53, 2.07], "r²SCAN+rVV10": [5.91, 3.2, 2.74, 2.27], "optB88-vdW": [5.7, 2.99, 2.53, 2.07], "RPBE": [5.79, 3.08, 2.62, 2.16]}, "agreement": "The functionals agree on the sign at 300 °C, where they differ by up to 0.21 eV, or 8% of its mean size.", "by_other_methods": {"about": "Enthalpy at 298 K, partly from measurement. The gases and the solid's free atoms are in each method, in Gaussians, with rev-vdW-DF2's vibrations. The atoms condense by their elements' measured enthalpies of sublimation (CRC Handbook, 2000), and a compound forms from its elements in rev-vdW-DF2. It has no spin–orbit coupling, whose lowering of a heavy atom would put deposition further downhill. No rate or simulation uses it. Against the tabulated enthalpies of 12 reductions of gaseous halides and oxides by H₂, the mean absolute error was 0.46 eV (20% of the mean size) in ωB97M-V, 0.55 (23%) in ωB97M(2) and 0.35 (15%) in CCSD(T). So ωB97M-V missed our pass mark (0.5 eV and 15%). On the 26 reactions by which the slabs' methods were checked, the mean absolute error was 0.72 eV (21% of the mean size) in ωB97M-V, 0.85 (25%) in ωB97M(2) and 0.32 (9.4%) in CCSD(T). On the 3 that burn ligands, the mean absolute error was 1.68 eV (2.7% of the mean size) in ωB97M-V, 1.68 (2.7%) in ωB97M(2) and 0.32 (2.1%) in CCSD(T) (on the 1 that gave a value). No scored case had Rh or Ir.", "enthalpy_at_25_°C_eV": {"CCSD(T)": 4.39, "ωB97M-V": 3.71, "ωB97M(2)": 4.72}}}, "doses": [{"dose": "WOF4", "sum": "3 WOF4(g) + 3/2 C2* → W(s) + 2 WF6(g) + 3 CO(g)", "steps": [{"step": "WOF4(g) → WOF4*", "times": "3", "rev-vdW-DF2": [-2.87, 0.0, 3.7, 3.6, 3.6], "r²SCAN+rVV10": [-3.4, 0.0, 3.7, 3.6, 3.6], "optB88-vdW": [-2.9, 0.0, 3.7, 3.6, 3.6], "RPBE": [-1.44, 0.0, 3.7, 3.6, 3.6]}, {"step": "WOF4* → WF4* + O*", "times": "2", "rev-vdW-DF2": [-0.96, 0.14, 11.0, 11.2, 11.4], "r²SCAN+rVV10": [-1.1, 0.08, 11.6, 11.7, 11.8], "optB88-vdW": [-0.94, 0.15, 10.8, 11.1, 11.3], "RPBE": [-0.91, 0.2, 10.4, 10.7, 11.0], "bonds_at_the_saddle": "W–O 2.47 Å", "log10_prefactor": 12.5}, {"step": "WOF4* → WOF3* + F*", "rev-vdW-DF2": [-0.76, 0.15, 11.4, 11.7, 11.9], "r²SCAN+rVV10": [-0.8, 0.19, 11.0, 11.4, 11.6], "optB88-vdW": [-0.76, 0.14, 11.5, 11.7, 11.9], "RPBE": [-0.79, 0.07, 12.3, 12.4, 12.5], "bonds_at_the_saddle": "W–F 2.90 Å", "log10_prefactor": 13.0}, {"step": "WOF3* → WF3* + O*", "rev-vdW-DF2": [-0.46, 0.67, 5.6, 6.8, 7.7], "r²SCAN+rVV10": [-0.56, 0.66, 5.6, 6.8, 7.7], "optB88-vdW": [-0.42, 0.68, 5.4, 6.7, 7.5], "RPBE": [-0.39, 0.72, 5.0, 6.3, 7.2], "bonds_at_the_saddle": "W–O 2.79 Å", "log10_prefactor": 12.6}, {"step": "WF3* → WF2* + F*", "rev-vdW-DF2": [-0.03, 0.67, 6.2, 7.4, 8.3], "r²SCAN+rVV10": [-0.02, 0.72, 5.6, 6.9, 7.9], "optB88-vdW": [-0.03, 0.66, 6.3, 7.5, 8.4], "RPBE": [0.12, 0.59, 7.0, 8.1, 8.8], "bonds_at_the_saddle": "W–F 2.92 Å", "log10_prefactor": 13.3}, {"step": "WF2* → WF* + F*", "rev-vdW-DF2": [0.23, 0.71, 5.9, 7.2, 8.1], "r²SCAN+rVV10": [0.23, 0.79, 5.0, 6.5, 7.5], "optB88-vdW": [0.23, 0.71, 5.9, 7.2, 8.2], "RPBE": [0.08, 0.51, 8.1, 9.0, 9.7], "bonds_at_the_saddle": "W–F 2.59 Å", "log10_prefactor": 13.5}, {"step": "C2* → 2 C*", "times": "3/2", "rev-vdW-DF2": [0.17, 1.89, -6.3, -2.8, -0.4], "r²SCAN+rVV10": [0.07, 1.94, -6.9, -3.3, -0.8], "optB88-vdW": [0.24, 1.89, -6.3, -2.8, -0.4], "RPBE": [0.37, 1.86, -6.0, -2.6, -0.2], "bonds_at_the_saddle": "C–C 2.04 Å", "log10_prefactor": 13.8}, {"step": "WF* → W* + F*", "rev-vdW-DF2": [0.62, 0.96, 2.4, 4.1, 5.4], "r²SCAN+rVV10": [0.65, 1.06, 1.3, 3.2, 4.6], "optB88-vdW": [0.61, 0.93, 2.6, 4.4, 5.6], "RPBE": [0.86, 1.13, 0.5, 2.6, 4.1], "bonds_at_the_saddle": "W–F 3.23 Å", "log10_prefactor": 12.5}, {"step": "WF4* + F* → WF5*", "times": "2", "rev-vdW-DF2": [0.54, 0.82, 2.9, 4.5, 5.5], "r²SCAN+rVV10": [0.55, 0.82, 2.9, 4.5, 5.5], "optB88-vdW": [0.55, 0.83, 2.9, 4.4, 5.5], "RPBE": [0.55, 0.9, 2.1, 3.8, 5.0], "bonds_at_the_saddle": "W–F 2.09 Å", "log10_prefactor": 11.7}, {"step": "WF5* + F* → WF6*", "times": "2", "rev-vdW-DF2": [1.99, 1.99, -7.1, -3.3, -0.6], "r²SCAN+rVV10": [2.14, 2.14, -8.7, -4.6, -1.7], "optB88-vdW": [1.86, 1.86, -5.7, -2.1, 0.4], "RPBE": [1.49, 1.49, -2.4, 0.1, 1.9], "bonds_at_the_saddle": "W–F 2.18 Å", "log10_prefactor": 14.2}, {"step": "WF6* → WF6(g)", "times": "2", "rev-vdW-DF2": [1.14, 1.14, 3.7, 5.6, 7.0], "r²SCAN+rVV10": [1.62, 1.62, -1.5, 1.4, 3.4], "optB88-vdW": [1.32, 1.32, 1.8, 4.1, 5.7], "RPBE": [0.17, 0.17, 13.0, 13.1, 13.1], "log10_prefactor": 15.7}, {"step": "C* + O* → CO*", "times": "3", "rev-vdW-DF2": [1.85, 2.49, -13.0, -8.4, -5.2], "r²SCAN+rVV10": [2.06, 2.76, -15.9, -10.8, -7.2], "optB88-vdW": [1.81, 2.45, -12.6, -8.0, -4.9], "RPBE": [1.53, 2.36, -11.6, -7.2, -4.2], "bonds_at_the_saddle": "C–O 1.88 Å", "log10_prefactor": 13.5}, {"step": "CO* → CO(g)", "times": "3", "rev-vdW-DF2": [-5.1, -1.4, 1.2], "r²SCAN+rVV10": [2.33, 2.33, -8.1, -3.9, -1.0], "optB88-vdW": [1.95, 1.95, -4.0, -0.5, 1.9], "RPBE": [1.52, 1.52, 0.5, 3.2, 5.1], "log10_prefactor": 16.6}, {"step": "W* → W(s)", "reaction_energy_eV": {"rev-vdW-DF2": -1.3, "r²SCAN+rVV10": -1.36, "optB88-vdW": -1.22, "RPBE": -1.2}}]}, {"dose": "chd", "sum": "1/2 chd(g) → 2 H2(g) + 3/2 C2*", "steps": [{"step": "chd(g) → chd*", "times": "1/2", "rev-vdW-DF2": [-2.73, 0.0, 5.0, 4.9, 4.9], "r²SCAN+rVV10": [-3.2, 0.0, 5.0, 4.9, 4.9], "optB88-vdW": [-2.49, 0.0, 5.0, 4.9, 4.9], "RPBE": [-1.13, 0.0, 5.0, 4.9, 4.9]}, {"step": "chd* → cyclo[CH2CHCHCHCHCH]* + H*", "times": "1/2", "rev-vdW-DF2": [-0.61, 0.22, 11.7, 12.0, 12.2], "r²SCAN+rVV10": [-0.75, 0.26, 11.3, 11.7, 12.0], "optB88-vdW": [-0.53, 0.22, 11.7, 12.0, 12.3], "RPBE": [-0.51, 0.22, 11.7, 12.0, 12.3], "bonds_at_the_saddle": "C–H 1.48 Å", "log10_prefactor": 14.0}, {"step": "cyclo[CH2CHCHCHCHCH]* → C6H6* + H*", "times": "1/2", "rev-vdW-DF2": [-0.84, 0.08, 13.0, 13.0, 13.0], "r²SCAN+rVV10": [-0.91, 0.09, 12.9, 12.9, 13.0], "optB88-vdW": [-0.87, 0.1, 12.7, 12.8, 12.9], "RPBE": [-0.86, 0.09, 12.9, 12.9, 13.0], "bonds_at_the_saddle": "C–H 1.42 Å", "log10_prefactor": 13.7}, {"step": "C6H6* → cyclo[CCHCHCHCHCH]* + H*", "times": "1/2", "rev-vdW-DF2": [-0.04, 0.84, 5.8, 7.1, 8.1], "r²SCAN+rVV10": [-0.09, 0.91, 5.1, 6.5, 7.6], "optB88-vdW": [-0.04, 0.87, 5.5, 6.9, 7.9], "RPBE": [-0.03, 0.89, 5.3, 6.7, 7.7], "bonds_at_the_saddle": "C–H 1.68 Å", "log10_prefactor": 14.5}, {"step": "cyclo[CCHCHCHCHCH]* → cyclo[CCHCHCCHCH]* + H*", "times": "1/2", "rev-vdW-DF2": [-0.11, 0.9, 4.8, 6.2, 7.2], "r²SCAN+rVV10": [-0.27, 0.86, 5.2, 6.6, 7.5], "optB88-vdW": [0.03, 1.07, 3.1, 4.8, 6.0], "RPBE": [-0.05, 1.0, 3.8, 5.4, 6.5], "bonds_at_the_saddle": "C–H 1.54 Å", "log10_prefactor": 14.2}, {"step": "cyclo[CCHCHCCHCH]* → CHCHCCHCHC*", "times": "1/2", "rev-vdW-DF2": [-1.43, 0.71, 6.0, 7.3, 8.1], "r²SCAN+rVV10": [-1.63, 0.66, 6.6, 7.7, 8.5], "optB88-vdW": [-1.39, 0.77, 5.4, 6.7, 7.7], "RPBE": [-1.43, 0.75, 5.6, 6.9, 7.8], "bonds_at_the_saddle": "C–C 2.00 Å", "log10_prefactor": 13.5}, {"step": "CHCHCCHCHC* → CCHCHC* + C2H2*", "times": "1/2", "rev-vdW-DF2": [-1.15, 0.35, 9.5, 10.2, 10.6], "r²SCAN+rVV10": [-1.41, 0.33, 9.7, 10.3, 10.8], "optB88-vdW": [-1.13, 0.39, 9.1, 9.8, 10.3], "RPBE": [-1.24, 0.4, 9.0, 9.7, 10.3], "bonds_at_the_saddle": "C–C 1.84 Å", "log10_prefactor": 13.2}, {"step": "CCHCHC* → CCHCC* + H*", "times": "1/2", "rev-vdW-DF2": [-0.03, 0.98, 3.6, 5.2, 6.4], "r²SCAN+rVV10": [-0.11, 1.03, 3.1, 4.8, 6.0], "optB88-vdW": [0.05, 1.07, 2.7, 4.5, 5.7], "RPBE": [0.05, 1.08, 2.6, 4.4, 5.6], "bonds_at_the_saddle": "C–H 1.41 Å", "log10_prefactor": 13.9}, {"step": "CCHCC* → CHC* + C2*", "times": "1/2", "rev-vdW-DF2": [-1.31, 0.26, 10.4, 10.8, 11.1], "r²SCAN+rVV10": [-1.62, 0.16, 11.5, 11.7, 11.9], "optB88-vdW": [-1.29, 0.31, 9.8, 10.4, 10.7], "RPBE": [-1.33, 0.33, 9.7, 10.2, 10.6], "bonds_at_the_saddle": "C–C 1.80 Å", "log10_prefactor": 13.1}, {"step": "C2H2* → CHC* + H*", "times": "1/2", "rev-vdW-DF2": [-0.01, 1.15, 2.6, 4.5, 5.9], "r²SCAN+rVV10": [-0.11, 1.22, 1.9, 3.9, 5.4], "optB88-vdW": [0.02, 1.18, 2.2, 4.2, 5.6], "RPBE": [0.02, 1.21, 1.9, 3.9, 5.4], "bonds_at_the_saddle": "C–H 1.66 Å", "log10_prefactor": 14.6}, {"step": "CHC* → C2* + H*", "rev-vdW-DF2": [-0.15, 1.0, 3.8, 5.5, 6.7], "r²SCAN+rVV10": [-0.28, 1.04, 3.5, 5.2, 6.4], "optB88-vdW": [-0.13, 1.04, 3.5, 5.2, 6.4], "RPBE": [-0.12, 1.08, 3.0, 4.9, 6.1], "bonds_at_the_saddle": "C–H 1.61 Å", "log10_prefactor": 14.3}, {"step": "2 H* → H2*", "times": "2", "rev-vdW-DF2": [1.03, 1.07, 2.5, 4.6, 6.0], "r²SCAN+rVV10": [1.21, 1.23, 0.6, 3.0, 4.8], "optB88-vdW": [1.0, 1.05, 2.8, 4.7, 6.1], "RPBE": [1.01, 1.06, 2.7, 4.7, 6.1], "bonds_at_the_saddle": "H–H 1.05 Å", "log10_prefactor": 14.0}, {"step": "H2* → H2(g)", "times": "2", "rev-vdW-DF2": [0.43, 0.43, 10.3, 11.0, 11.5], "r²SCAN+rVV10": [0.58, 0.58, 8.8, 9.7, 10.4], "optB88-vdW": [0.37, 0.37, 11.0, 11.5, 11.9], "RPBE": [0.25, 0.25, 12.2, 12.6, 12.8], "log10_prefactor": 14.8}]}]}, "competing_reactions": {"fastest_steps_of_each_reactant_and_ligand": {"WOF4*": [{"step": "WOF4* → WOF3* + F*", "values": "as above"}, {"step": "WOF4* → WF4* + O*", "values": "as above"}, {"step": "WOF4* + H* → WOF3* + HF*", "note": "Its top is the highest of several saddles.", "rev-vdW-DF2": [0.85, -7.9, -4.2, -1.6], "r²SCAN+rVV10": [1.02, 2.15, -9.0, -5.0, -2.3], "optB88-vdW": [0.88, 2.11, -8.6, -4.7, -2.0], "RPBE": [0.65, 2.21, -9.6, -5.6, -2.8], "bonds_at_the_saddle": "W–F 2.18 Å, F–H 1.16 Å", "log10_prefactor": 13.8}, {"step": "WOF4* → WOF4(g)", "rev-vdW-DF2": [2.87, 2.87, -12.5, -7.3, -3.7], "r²SCAN+rVV10": [3.4, 3.4, -18.1, -12.0, -7.7], "optB88-vdW": [2.9, 2.9, -12.8, -7.6, -3.9], "RPBE": [1.44, 1.44, 2.7, 5.2, 7.0], "log10_prefactor": 17.9}], "chd*": [{"step": "chd* → cyclo[CH2CHCHCHCHCH]* + H*", "values": "as above"}, {"step": "chd* → chd(g)", "rev-vdW-DF2": [2.73, 2.73, -11.1, -6.0, -2.4], "r²SCAN+rVV10": [3.2, 3.2, -16.1, -10.1, -5.9], "optB88-vdW": [2.49, 2.49, -8.6, -3.9, -0.6], "RPBE": [1.13, 1.13, 5.9, 8.1, 9.6], "log10_prefactor": 18.0}]}, "the_precursor_alone": {"about": "One dose and purge of the precursor on the clean face at 400 °C, in rev-vdW-DF2's simulation.", "gases_given_off_less_taken_up_per_nm2": {"WOF4(g)": -49, "WF6(g)": 26, "WO2F2(g)": 18, "WF5(g)": 0.071}, "left_on_each_nm2": {"O*": 13, "F*": 0.09}, "doubt": "For its gases to leave at 400 °C, the model's crowding has to weaken their binding: WO2F2's by at least 1.2 eV. On a real face they may stay, or react in another way.", "one_of_its_routes": "WOF4(g) → 1/2 WF6(g) + 1/2 WO2F2(g)", "steps": [{"step": "WOF4(g) → WOF4*", "values": "as above"}, {"step": "WOF4* → WF4* + O*", "times": "1/2", "values": "as above"}, {"step": "WOF4* → WOF3* + F*", "times": "1/2", "values": "as above"}, {"step": "WOF3* → WOF2* + F*", "times": "1/2", "rev-vdW-DF2": [0.15, 0.78, 4.7, 6.2, 7.2], "r²SCAN+rVV10": [0.18, 0.82, 4.3, 5.8, 6.9], "optB88-vdW": [0.15, 0.77, 4.8, 6.2, 7.2], "RPBE": [0.14, 0.76, 5.0, 6.4, 7.4], "bonds_at_the_saddle": "W–F 2.53 Å", "log10_prefactor": 13.0}, {"step": "WF4* + F* → WF5*", "times": "1/2", "values": "as above"}, {"step": "WF5* + F* → WF6*", "times": "1/2", "values": "as above"}, {"step": "WF6* → WF6(g)", "times": "1/2", "values": "as above"}, {"step": "WOF2* + O* → WO2F2*", "times": "1/2", "rev-vdW-DF2": [0.53, 0.8, 4.1, 5.6, 6.6], "r²SCAN+rVV10": [0.55, 0.81, 4.0, 5.5, 6.5], "optB88-vdW": [0.56, 0.8, 4.1, 5.6, 6.6], "RPBE": [0.66, 0.78, 4.3, 5.8, 6.8], "bonds_at_the_saddle": "W–O 2.71 Å", "log10_prefactor": 12.6}, {"step": "WO2F2* → WO2F2(g)", "times": "1/2", "rev-vdW-DF2": [3.74, 3.74, -21.5, -14.7, -9.9], "r²SCAN+rVV10": [4.34, 4.34, -27.9, -20.0, -14.4], "optB88-vdW": [3.7, 3.7, -21.0, -14.3, -9.6], "RPBE": [2.24, 2.24, -5.5, -1.5, 1.3], "log10_prefactor": 18.2}]}, "by_thermodynamics": {"about": "Each reactant's most favourable overall reaction by itself or with the film, whatever its rate, among the calculated solids and this network's gases, by rev-vdW-DF2's free energy at 300 °C.", "WOF4": "none", "chd": {"reaction": "6 W(s) + chd(g) → 6 WC(s) + 4 H2(g)", "electronic energy, and free energy at 200, 300 and 400 °C with each gas at 1 bar, in eV": {"rev-vdW-DF2": [-3.24, -5.51, -5.78, -6.07], "r²SCAN+rVV10": [-2.88, -5.15, -5.43, -5.71], "optB88-vdW": [-2.98, -5.25, -5.52, -5.81], "RPBE": [-1.02, -3.29, -3.57, -3.85]}, "agreement": "The functionals agree on the sign at 300 °C, where they differ by up to 2.21 eV, or 44% of its mean size."}}, "decomposition_in_the_gas": {"method": "Single points in Gaussian bases in our DFT code, on PBE0-D3(BJ) structures, for the single steps that a search with the learned potential OrbMol-v2 found likeliest. Saddles have transition-state theory's rates, and bonds that break without one a ceiling, from rejoining at every collision. The rates are for 10 Pa of the vapour in 100 Pa of N2, and are forward ones alone, so less is lost where the products rejoin. Surfaces, chains and routes of several steps aren't counted, and can be far faster. Against 5 measured rates of silanes' and aluminium alkyls' eliminations at high pressure, the rates were off by a mean factor of 18.1 in ωB97M-V, 19.8 in PBE0-D3(BJ) and 86.0 in r²SCAN-D4. As free-energy barriers, in ωB97M-V, 8 differences between them of over 0.2 eV (0.68 on average) were 29% off, and 100% had the right sign. So ωB97M-V missed our pass mark (tenfold, with differences under 50% off and 85% right in sign). No transition metal's rate was checked, nor the slowing at low pressure. These rates aren't in the simulation.", "WOF4": {"fastest_at_400_°C": "WOF4 → WOF3 + F", "log10 of a ceiling on the calculated channels' forward rate per second at 200, 300 and 400 °C": {"ωB97M-V": [-39.7, -29.6, -22.5], "PBE0-D3(BJ)": [-39.5, -29.4, -22.4], "r²SCAN-D4": [-42.5, -31.9, -24.5], "ωB97M(2)": [-40.7, -30.4, -23.2], "CCSD(T)": [-40.8, -30.5, -23.3]}}, "chd": {"fastest_at_400_°C": "chd → cyclo[CH2CHCHCHCHCH] + H", "doubts": ["A molecule with a ring or a multiple bond often falls apart fastest by a shift of hydrogen, a retro-ene step or its ring's opening, which the total lacks."], "log10 of a ceiling on the calculated channels' forward rate per second at 200, 300 and 400 °C": {"ωB97M-V": [-17.9, -11.9, -7.6], "PBE0-D3(BJ)": [-15.8, -10.2, -6.2], "r²SCAN-D4": [-14.8, -9.3, -5.4], "ωB97M(2)": [-18.4, -12.3, -7.9], "CCSD(T)": [-18.5, -12.3, -8.0]}}}}, "simulated_growth": {"about": "Simulated every 25 °C. Growth is the metal's atoms a nm² in the last cycle, and counts from 0.15. It's unlimited, as in chemical vapour deposition, if it's over 30 or if a dose of the precursor by itself still deposits over a quarter as much after 200 to 1,900 s of it, on the shared steps, which lack any traps or routes that this cycle's add. That deposit may then still be changing, by tenfold or more. What one reactant deposits otherwise is named at about that share, and etching is a net loss of the metal. Such rates assume an endless supply of gas. Self-limited growth needn't be saturated, since the cycle may clear the residues that stop a reactant by itself. A window is where growth is self-limited, the metal's share of the deposit is within 9 at.% of the film's, the precursor doesn't go on depositing with its residues, and no foreign solid is named. One is named only if it's favoured at the end of every dose (in unlimited growth, of the precursor's), among the elements and the incomplete set of compounds, nearly all binary, that were calculated. The face also has to hold over one atom a nm² of each of its foreign elements, even if only in whole ligands, so a solid may be favoured within a window too. Of several, the one that gains most for each of its atoms is named, though another may be more stable. All four functionals put every checked deposition from a halide, a carbonyl or RuO4 too far uphill, by about half of its enthalpy's mean size, so a lack of growth, or etching, may be false even where they agree.", "doubt": "WO2F2 leaves as fast as its vapour pressure in the model allows at 200 to 250 °C in r²SCAN+rVV10; 175 to 200 °C in optB88-vdW. That rate is an upper bound, and the pressure can be several powers of ten off, so any etching, onset or end of growth there is unsure. Up to 400 °C the film is etched as WO2F2 in only some functionals (400 °C in RPBE), so that may be their error. Near or below the simulated amounts of O*, DFT's layers rebuild the face or react, so their saturation is unsure, and a real face may go on reacting.", "rev-vdW-DF2": {"outcomes": {"50 to 150 °C": "no growth of W", "175 °C": "no growth of W, with solid WC favoured", "200 to 250 °C": "no growth of W, with solid C favoured", "275 °C": "no growth of W, with solid WC favoured", "300 to 550 °C": "no growth of W", "575 to 600 °C": "no growth of W, with solid WC favoured", "625 °C": "self-limited growth, with solid WC favoured", "650 °C": "self-limited growth"}, "°C": [100, 150, 200, 250, 300, 350, 400], "W in a cycle": [0, 0.011, 0, 0, 0, 0.0062, 0.0094], "W from the precursor alone": [0, 0.013, 0.026, 0, 0, 0, 0], "at_400_°C_where_the_cycles_give_no_growth": {"left_on_each_nm2": {"O*": 13}}}, "r²SCAN+rVV10": {"outcomes": {"50 to 175 °C": "no growth of W", "200 to 300 °C": "no growth of W, with solid C favoured", "325 to 575 °C": "no growth of W", "600 to 650 °C": "no growth of W, with solid W17O47 favoured"}, "°C": [100, 150, 200, 250, 300, 350, 400], "W in a cycle": [0, 0, 0, 0, 0, 0, 0], "W from the precursor alone": [0, 0, 0.024, 0.0093, 0, 0, 0], "at_400_°C_where_the_cycles_give_no_growth": {"left_on_each_nm2": {"O*": 14}, "most_limiting_step": "WF5* + F* → WF6*, in the dose and purge of WOF4. Its barrier on the bare face is 2.14 eV. Made ten times faster both ways, it raises the growth a few cycles later from 9.5e-06 to 5.6e-05, the most of 18 tried that pile up no residue. Over the last 20 of 200 more cycles the mean growth is 0.0001 with that haste, and 9.5e-06 without."}}, "optB88-vdW": {"outcomes": {"50 to 175 °C": "no growth of W", "200 to 275 °C": "no growth of W, with solid C favoured", "300 to 575 °C": "no growth of W", "600 °C": "self-limited growth, with solid WC favoured", "625 to 650 °C": "self-limited growth"}, "°C": [100, 150, 200, 250, 300, 350, 400], "W in a cycle": [0, 0.01, 0, 0, 0, 0, 0.01], "W from the precursor alone": [0, 0.0091, 0.025, 0, 0, 0, 0], "still_changing_in_the_last_cycle": "175 °C", "at_400_°C_where_the_cycles_give_no_growth": {"left_on_each_nm2": {"O*": 13}, "most_limiting_step": "WO2F2* → WO2F2(g), in the dose and purge of WOF4. Its barrier on the bare face is 3.70 eV. Made ten times faster both ways, it raises the growth a few cycles later from 0.01 to 0.015, the most of 15 tried that pile up no residue. Over the last 20 of 200 more cycles the mean growth is 0.016 with that haste, and 0.01 without."}}, "RPBE": {"outcomes": {"50 to 375 °C": "no growth of W", "400 to 650 °C": "etching, with solid WC favoured"}, "°C": [100, 150, 200, 250, 300, 350, 400], "W in a cycle": [0, 0.0066, 0, 0, 0.028, 0.027, -0.18], "W from the precursor alone": [0, 0.025, 0.019, 0, 0, -0.017, -0.23], "at_375_°C_where_the_cycles_give_no_growth": {"left_on_each_nm2": {"O*": 8.8, "C2*": 0.31}}}, "rev-vdW-DF2, if every adsorbate crowds every other": {"50 to 175 °C": "no growth of W", "200 to 275 °C": "no growth of W, with solid WC favoured", "300 to 625 °C": "no growth of W", "650 °C": "self-limited growth"}, "rev-vdW-DF2, if a metal atom can join or leave the film with one halogen, as at a kink": {"50 to 525 °C": "no growth of W", "550 to 600 °C": "no growth of W, with solid WC favoured", "625 °C": "self-limited growth, with solid WC favoured", "650 °C": "self-limited growth"}}, "one_simulated_cycle": {"about": "Cycle 5 of rev-vdW-DF2's simulation at 625 °C, on each nm². Only the largest amounts are given.", "doses": [{"dose": "WOF4", "gases_given_off_less_taken_up": {"WOF4(g)": -44, "WO2F2(g)": 19, "WF6(g)": 18, "WF5(g)": 5.3, "CO(g)": 4.6, "WOF3(g)": 0.56, "WF4(g)": 0.25}, "left_after_its_purge": {"C2*": 4.4, "C*": 0.52, "O*": 0.48, "F*": 0.28}}, {"dose": "chd", "gases_given_off_less_taken_up": {"H2(g)": 5800, "chd(g)": -5800, "C6H6(g)": 5800, "CO(g)": 0.48, "HF(g)": 0.28}, "left_after_its_purge": {"C2*": 6.9, "C*": 0.17}}]}, "simulated_window_up_to_400_°C": {"rev-vdW-DF2": "none", "r²SCAN+rVV10": "none", "optB88-vdW": "none", "RPBE": "none", "agreement": "No functional has one.", "rev-vdW-DF2, if every adsorbate crowds every other": "none", "rev-vdW-DF2, if a metal atom can join or leave the film with one halogen, as at a kink": "none"}}